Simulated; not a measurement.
{"formula": "La3Co4Si4", "space_group": "I-43m", "property": "altermagnetism and spin splitting", "method": {"name": "r²SCAN", "program": "dft", "known_error": "Its classing of a given order agreed with a second analysis for all 137 antiferromagnets in our tests, so it is as sure as the calculated order and structure."}, "notes": ["The remaining notes are on the crystal's structure and ground state.", "r²SCAN puts the magnetic metals Cr, Fe and Co too low in energy beside many of their compounds, so one that has been made can seem unstable, most of all where that element is among its competing phases.", "r²SCAN can give a metal moments that are too large, or that the real one lacks, and can choose the wrong order."], "caution": "The crystal's structure or ground state is in some doubt; see the notes after the results.", "structure": {"cell": {"a": 7.311}, "sites": [["La", "6b", 0, 0.5, 0.5], ["Co", "8c", 0.1308, 0.1308, 0.1308], ["Si", "8c", 0.3143, 0.3143, 0.3143]], "relaxed_in": "r²SCAN", "starting_structure": "a calculated one from the Alexandria database"}, "values": {"is_altermagnet": false, "largest_spin_moment_within_a_sphere_μB": 0.96, "best_other_order_less_best_altermagnet_meV_per_magnetic_atom": -61}, "ground_state": {"method": "r²SCAN", "program": "dft", "energy_above_hull_meV_per_atom": 45, "magnetic_order": "antiferromagnetic"}, "notes_on_the_results": {"notes": ["In the calculated order, spins are parallel out to 2.70 Å, and opposed in all of the Co–Co pairs at 4.41 Å and in none at 5.73 Å. The real crystal's pattern can be another.", "It isn't an altermagnet, since a translation takes one spin's atoms to the other's, which makes the two spins' bands the same at every k-point. Of the orders that were searched, the best altermagnet lies 61 meV per Co higher. That compares the best order of each sort on the structure and k-points of the search's rougher runs, and so leaves out what each gains by relaxing.", "The remaining notes are on the crystal's structure and ground state.", "Learned potentials relaxed some other structures of this formula and put them higher, and DFT didn't calculate them, so one may still be lower."]}}